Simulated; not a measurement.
{"formula": "Se2S", "space_group": "C2", "property": "surface energy and band edges", "of": {"face": "(0 1 0)", "terminations": ["2 Se, with S at 1.36 Å beneath it as cut", "S, with 2 Se at 1.36 Å beneath it as cut"]}, "method": {"name": "r²SCAN+rVV10 on a slab", "program": "dft"}, "notes": ["The cut breaks no bond between nearest neighbours.", "The slab's two sides differ, so its energy and stress are their means, and any pair of numbers is in the order of the terminations.", "The slab is bare and stoichiometric. A learned potential (PET-OMat) chose its cut.", "The remaining notes are on the crystal's structure and ground state.", "The gap in r²SCAN+rVV10 is typically 20 to 30% too narrow, by our tests."], "caution": "Some of these results are doubtful; see the notes after them.", "structure": {"cell": {"a": 7.288, "b": 4.448, "c": 4.824, "beta": 90.69}, "sites": [["Se", "4c", 0.1148, 0, 0.3256], ["S", "2a", 0, 0.6933, 0]], "relaxed_in": "r²SCAN+rVV10", "starting_structure": "a calculated one from the Alexandria database", "slab": {"atoms": 30, "thickness_A": 22.2, "surface_cell": {"a": 4.82, "b": 7.29, "gamma": 89.3}}}, "values": {"mean_surface_energy_J_per_m2": null, "ionisation_energy_eV": null, "electron_affinity_eV": null}, "ground_state": {"method": "r²SCAN+rVV10", "program": "dft", "energy_above_hull_meV_per_atom": 35, "magnetic_order": "none"}, "notes_on_the_results": {"notes": ["As cut, the slab has an electric field inside, from a polar cut or from charge that passes between its sides, and it wasn't relaxed. Another termination of this face needn't have one. Such a field tilts a slab's levels, and makes its energy depend on its thickness. So its figures are unreliable, and none is given as a value."], "on_the_method": {"known_error": "None applies, since it gives no value."}}, "run_times": {"this_property": ["The learned potential PET-OMat, first guess at the structure, which DFT may not use (3 atoms): 10 s on 4 vCPUs (AMD EPYC).", "The learned potential PET-OMat, screening and relaxations of candidate slabs, 5 runs (at most 128 atoms): from 20 s (1 face) to 2.4 min (12 faces) on 16 vCPUs (AMD EPYC), summing to 5.2 min.", "r²SCAN+rVV10 single point, 12 runs: from 10 s (18 atoms, 25 k-points, cell with vacuum) to 89 s (42 atoms, 63 k-points, cell with vacuum) on 16 vCPUs (AMD EPYC), summing to 6.5 min.", "r²SCAN+rVV10 single point, 8 runs: from 7 s (3 atoms, 175 k-points) to 21 s (18 atoms, 25 k-points, cell with vacuum) on 4 vCPUs (AMD EPYC), summing to 88 s.", "r²SCAN+rVV10 relaxation in a fixed cell, 4 runs (cell with vacuum): from 8 s (12 atoms, 16 k-points, 5 steps) to 41 s (42 atoms, 6 k-points, 7 steps) on 16 vCPUs (AMD EPYC), summing to 93 s.", "r²SCAN+rVV10 single point with band energies, 2 runs (cell with vacuum): 21 s (18 atoms, 25 k-points, bands at 33 k-points) and 92 s (42 atoms, 20 k-points, bands at 20 k-points) on 16 vCPUs (AMD EPYC).", "r²SCAN+rVV10 single point with band energies, 2 runs (3 atoms, bands at 1 k-point): 5 s (90 k-points) and 7 s (180 k-points) on 4 vCPUs (AMD EPYC).", "HSE06 single point with band energies (3 atoms, 180 k-points, bands at 7 k-points): 19 s on 16 vCPUs (AMD EPYC).", "HSE06 single point, 2 runs (cell with vacuum): 14 s (12 atoms, 9 k-points) and 64 s (30 atoms, 6 k-points) on 16 vCPUs (AMD EPYC).", "Together these used 4.6 vCPU-hours.", "These runs were for 5 cuts of its faces together."]}}